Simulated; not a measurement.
{"material": "amorphous In₆₁Mg₂₀Zn₁₉ oxide", "nominal_atomic_percent": {"In": 26.46, "Mg": 8.68, "O": 56.62, "Zn": 8.24}, "how_its_cells_were_made": "The learned potential PET-MAD-S 1.6 cooled 6 melts of about 98 atoms (starting temperature 3000 to 3300 K) at 67 to 210 K/ps, with its pressure corrected to DFT's, to 45% of their starting temperature, and then to 300 K in a few ps. VASP, in r²SCAN+rVV10 without spin, then relaxed each glass's atoms and volume at 0 K. Springs kept the hot anions from pairing. So fast a quench leaves more disorder than a real glass has, and the composition may really crystallise or unmix.", "cell": "Number 3 of 6. One cell's values scatter about the glass's.", "atoms_in_the_cell": {"In": 26, "Mg": 9, "O": 56, "Zn": 8}, "structure": {"method": "A learned potential's quench, last relaxed in r²SCAN+rVV10 by our DFT code.", "cubic_cell_side_angstrom": 10.864, "positions_angstrom": {"In": [[3.95, 6.63, 10.47], [2.98, 3.19, 10.28], [10.78, 2.92, 8.95], [9.66, 8.73, 0.03], [2.31, 10.43, 4.94], [10.71, 10.28, 7.41], [10.38, 1.85, 4.63], [1.38, 7.48, 5.51], [10.82, 4.7, 5.91], [9.16, 4.51, 2.5], [8.97, 5.95, 8.96], [5.97, 4.09, 8.57], [2.97, 5.21, 7.72], [5.42, 3.33, 2.34], [7.24, 10.36, 6.15], [3.98, 8.46, 7.68], [0.97, 6.35, 0.65], [10.76, 1.31, 1.37], [1.77, 0.15, 9.79], [2.06, 3.91, 2.46], [5.26, 0.7, 9.44], [5.83, 9.01, 0.39], [7.71, 2.94, 0.15], [5.02, 1.85, 5.89], [4.63, 5.13, 5.15], [7.14, 7.6, 3.53]], "Mg": [[10.03, 9.81, 4.11], [7.24, 6.16, 0.68], [2.15, 2.14, 7.21], [1.75, 9.05, 2.06], [3.32, 0.58, 1.6], [1.04, 8.08, 8.8], [9.27, 7.7, 6.24], [7.1, 8.58, 8.69], [10.42, 7.07, 3.13]], "O": [[5.95, 0.26, 4.64], [5.93, 3.17, 4.42], [2.55, 6.89, 8.89], [0.35, 5.34, 2.45], [1.86, 3.68, 8.48], [9.53, 0.54, 3.08], [0.04, 8.09, 1.49], [10.1, 4.6, 7.89], [9.22, 10.83, 0.47], [6.92, 1.74, 2.04], [0.77, 8.62, 3.84], [5.92, 2.58, 10.08], [3.25, 10.2, 3.1], [0.0, 9.66, 9.49], [8.41, 1.33, 5.6], [8.64, 10.03, 7.71], [8.01, 7.11, 7.57], [1.02, 2.21, 10.64], [7.91, 7.74, 10.42], [9.24, 3.77, 4.43], [3.37, 1.49, 9.08], [8.43, 8.84, 4.83], [6.77, 9.39, 2.27], [6.2, 1.09, 7.45], [6.84, 10.25, 9.8], [1.53, 10.75, 1.04], [4.29, 4.79, 9.49], [8.58, 6.6, 2.37], [4.34, 3.7, 6.76], [2.75, 7.49, 1.25], [3.12, 1.17, 5.85], [3.88, 4.92, 3.21], [2.41, 4.86, 0.58], [7.51, 4.9, 9.96], [10.25, 6.48, 5.04], [8.79, 2.1, 9.16], [7.06, 4.43, 1.73], [0.66, 2.83, 6.01], [3.0, 8.7, 5.81], [0.9, 2.31, 3.01], [5.99, 8.91, 6.97], [9.56, 3.12, 1.02], [2.01, 5.53, 5.82], [5.18, 8.02, 9.42], [7.33, 3.93, 7.1], [0.12, 8.21, 7.04], [10.64, 6.84, 9.9], [4.58, 6.41, 6.86], [2.41, 9.58, 8.45], [3.64, 2.56, 1.56], [0.69, 1.12, 8.14], [5.49, 6.94, 1.07], [6.69, 5.94, 4.9], [5.09, 7.82, 3.86], [4.44, 10.57, 0.3], [0.28, 10.81, 5.39]], "Zn": [[6.38, 7.03, 6.5], [8.59, 0.19, 9.47], [4.12, 6.86, 2.53], [5.08, 9.74, 3.59], [7.33, 1.59, 3.95], [7.55, 4.25, 5.24], [7.98, 2.13, 7.37], [7.91, 0.04, 1.88]]}}, "density": {"method": "The volume that VASP's r²SCAN+rVV10 gave after the learned potential's quench.", "known_error": "It was 4% from the measured density (root mean square) in 45 oxide glasses and dense films.", "g_per_cm3": 5.99}, "thermal_conductivity": {"method": "Calculated by the harmonic theory of Allen and Feldman, in r²SCAN+rVV10 without spin, by our plane-wave PAW DFT code. That relaxed the cell's atoms again at its volume, to 0.003 eV/Å, and found its force constants by perturbation theory, at 500 eV and Γ. They were interpolated to 4×4×4 wavevectors, with the long-ranged forces of the Born charges. A mode's diffusivity sums its couplings to the others by the heat flux, and we gave that sum's delta function a Gaussian's standard deviation of 1.1 meV, which is four spacings of the lower half of the modes. The modes have Bose–Einstein statistics, and the structure is frozen at every temperature. Anharmonicity, the long free paths of sound waves, any electrons' heat and a film's interfaces are left out.", "known_error": "It usually reads low, and it failed its check on films. For about 55 bulk oxide glasses at room temperature, it gave a median 0.8 of the measured value, and 0.65 to 1.1 for eight in ten. About a quarter of those were measured as diffusivities, which we multiplied by our own heat capacities. For 19 oxide and nitride films the median was 0.8 too, but that range was 0.5 to 1.6, and it predicted the changes between one laboratory's films no better than assuming none. In–Zn and In–Ga–Zn oxides read 0.45 to 0.75, and no oxide of Hf or Zr could be checked. Other temperatures are nearly unchecked, and the cold values can be much lower still, as Si₃N₄'s was at 100 K.", "cautions": ["Some of these results are doubtful; see the notes after them."], "at_300_k_w_per_m_k": 0.742, "along_x_y_and_z_at_300_k_w_per_m_k": [0.728, 0.774, 0.725], "by_temperature_w_per_m_k": {"100 K": 0.41, "150 K": 0.542, "200 K": 0.635, "250 K": 0.699, "300 K": 0.742, "400 K": 0.795, "500 K": 0.823, "600 K": 0.839}, "notes_on_the_results": {"cautions": ["In this cell, the Bragg reflections are near or over our limit for a glass, so there may be some crystalline order."]}}, "dielectric_response": {"method": "Perturbation theory in r²SCAN+rVV10 by our DFT code, on a shifted 2×2×2 mesh, with the ions' part from the harmonic modes at Γ. One soft mode can dominate that part in a cell.", "known_error": "These weren't themselves checked against measurements. In 356 oxide cells both constants were a median 2% above those of a method in VASP, whose static constant erred by about 25% against measured oxides. That one was 1.6 to 1.8 times too high for five of nine films with much La or Zr, and only 0.4 to 0.6 of the four highest measured constants, those of Nb₂O₅, SrTa₂O₆, LaLuO₃ and a bismuth borate.", "electronic_dielectric_constant": 4.21, "static_dielectric_constant": 14.9, "mean_born_charges_e": {"In": 3.17, "Mg": 2.02, "O": -2.09, "Zn": 2.06}}, "notes_on_the_results": {"remarks": ["1 of the 6 melts showed Bragg peaks at first, and ended amorphous only when cooled again, faster."]}, "run_times": ["r²SCAN+rVV10 relaxation, perturbation theory with a field and Allen–Feldman sums in our DFT code (99 atoms): 616 s on 16 vCPUs (AMD EPYC)."]}